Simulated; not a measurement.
{"formula": "MnPtAu2", "space_group": "P4/mmm", "property": "optical response and colour of a metal", "method": {"name": "r²SCAN", "program": "dft", "known_error": "In our tests on 21 metals, its reflectance near 633 nm missed the measured one by 4 percentage points in the median, but by 19 to 28 in copper, TiN and AuAl₂, and in an earlier test by 38 in VN."}, "notes": ["The spectrum is that of independent particles, without local fields or spin–orbit coupling. The free electrons' damping isn't calculated, but taken as 0.1 eV. The transitions between bands are smeared by 0.1 eV, and their lifetimes, which would smooth peaks and dips, are left out.", "A reflectance is a flat surface's at normal incidence, and the colour is that of its mirror reflection in daylight. They and ε are means over polarisations. The film is free-standing and has that mean ε, and the sunlight is AM1.5G. The sphere is far smaller than the wavelength, and a value for a range is a mean over photon energy.", "The lowest plasmon is taken as the first energy at which ε₁ rises through zero with an ε₂ under 2, or under 5 if that zero is sharp. The strongest peak of energy loss can lie far higher. Over 8 eV ε₁ often grazes zero, so the plasmon can be many eV wide, and another zero could have counted. Its energy hasn't been tested against measurement.", "The remaining notes are on the crystal's structure and ground state.", "r²SCAN can give a metal moments that are too large, or that the real one lacks, and can choose the wrong order."], "caution": "Some of these results are doubtful; see the notes after them.", "values": {"unscreened_plasma_energy_of_free_electrons_eV": 4.53, "least_unscreened_plasma_energy_over_polarisations_eV": 3.87, "polarisation_of_plasmon_and_onset": "across c", "lowest_plasmon_eV": 21.72, "interband_onset_eV": null, "reflectance_percent": {"450 nm": 63, "550 nm": 62, "633 nm": 66, "650 nm": 67}, "permittivity_at_633_nm": {"ε1": -11, "ε2": 28}, "interband_ε2": {"0.5 eV": 29, "0.75 eV": 45, "1 eV": 45, "1.25 eV": 43, "1.5 eV": 41, "2 eV": 26, "3 eV": 12, "5 eV": 6.2}, "plasmonic_quality_−ε1/ε2_at_633_nm": 0.38, "colour_CIELAB": {"L*": 83, "a*": 2, "b*": 0, "C*": 2}, "sunlight_absorbed_by_an_opaque_piece_percent": 36, "daylight_through_a_10_nm_film_percent": 18, "width_of_hyperbolic_range_eV": 0.0, "absorption_of_a_small_sphere_in_water_um2_per_um3": {"400 to 700 nm": 14, "700 to 1350 nm": 3.3}, "mean_interband_ε2_from_800_to_2500_nm": 43}, "structure": {"cell": {"a": 4.001, "c": 4.051}, "sites": [["Mn", "1a", 0, 0, 0], ["Pt", "1c", 0.5, 0.5, 0], ["Au", "2e", 0, 0.5, 0.5]], "relaxed_in": "r²SCAN", "starting_structure": "a calculated one from the Alexandria database"}, "ground_state": {"method": "r²SCAN", "program": "dft", "energy_above_hull_meV_per_atom": 42, "magnetic_order": "antiferromagnetic"}, "notes_on_the_results": {"notes": ["The free electrons' plasma energy is 4.53 eV (4.8 across c and 3.9 along c). The plasmon is given for light polarised across c, where the crystal conducts best. That polarisation's ε₁ first rises through zero at 6.92 eV, but with an ε₂ of 3.9 that is too damped to count as a plasmon. With such a loss a zero counts only if its width is under a fifth of its energy, and this one's width is more than that energy. The lowest zero that is sharp, or has little loss, is the plasmon at 21.72 eV.", "Up to 8 eV, the mean ε₂ of the transitions between bands has a local peak of 45 at 0.8 eV. For light polarised across c, the ε₂ of the transitions between bands is already over 1 at 0.3 eV, the lowest energy that is looked at, so no onset is given. A clear window, in which it stays under 1 just above the plasmon, is looked for only where the plasmon lies under 5 eV.", "At 633 nm, depending on the polarisation, the reflectance runs from 63 to 70%, a contrast of 8 points by the unrounded values.", "The absorption of a small sphere of it in water has no strong, clear peak between 0.5 and 5 eV, but rises to 78 μm² per μm³ by 5 eV. The sphere's plasmon needs ε₁ near −3.5 and a small ε₂.", "From 0.51 eV to 1.69 eV, ε₁ is negative for one polarisation and positive for another, and that is the widest of several such stretches. But to count as hyperbolic it has to be larger in size than ε₂ in both, and no such range is 0.05 eV wide. Within that stretch it comes nearest at 0.76 eV, where ε is −12 + 59i across c and 37 + 31i along c.", "r²SCAN puts the filled d bands of Au too high, so any transitions from them begin too low, in a true metal by some tenths of an eV. These are the figures of the magnetic order that is given, and can change much with that order. The plasma energy and colour can be far off if the moments are false. Its magnetic order, with its orbitals, has less symmetry than the structure, and so adds to any difference between polarisations. Domains, or warmth, would average that part out.", "The remaining notes are on the crystal's structure and ground state.", "In its magnetic order, a distortion strains the crystal by up to 0.4%, which is averaged out in the structure that is given."]}, "run_times": {"this_property": ["r²SCAN single point with independent-particle optics (8 atoms, 648 k-points, 324-point k-mesh for the optics, 133 bands, k·p interpolation between the k-points, spin-polarised): 82 s on 16 vCPUs (Intel Xeon)."]}}